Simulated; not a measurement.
{"formula": "Zn2Sn3O8", "space_group": "C2/m", "property": "effective masses", "method": {"name": "r²SCAN without spin–orbit coupling or phonons, as the bare bands' conductivity masses, averaged over each edge's carriers at 300 K", "program": "The DFT code and BoltzTraP2 26.3.1", "known_error": "In our tests against HSE06 with spin–orbit coupling, r²SCAN's mean masses were 8% off for the electrons of 12 semiconductors and 13% off for the holes of nine, which were mostly too light."}, "notes": ["A carrier's mass is the harmonic mean over directions.", "The distance to the next band is the least at one k-point, among the states within 0.1 eV of the edge.", "Values are capped at 50 mₑ. A heavier mass is only rough, and the interpolation's noise can make it far too light.", "Coordinates of k are in the reciprocal axes of the conventional cell.", "The remaining notes are on the crystal's structure and ground state.", "The gap of an oxide of Zn, Cd, In or tetravalent Sn in r²SCAN is often half the real one."], "structure": {"cell": {"a": 10.149, "b": 6.315, "c": 5.4, "beta": 111.95}, "sites": [["Zn", "4i", 0.3298, 0, 0.8698], ["Sn", "2a", 0, 0, 0], ["Sn", "4h", 0, 0.262, 0.5], ["O", "4i", 0.115, 0, 0.7416], ["O", "4i", 0.3823, 0, 0.2626], ["O", "8j", 0.1106, 0.2366, 0.2538]], "relaxed_in": "r²SCAN", "starting_structure": "a calculated one from the Alexandria database"}, "values": {"electron_mass_mₑ": 0.25, "electron_masses_by_direction_mₑ": {"at 2° from c": 0.24, "along b": 0.25, "at 2° from the normal to the bc plane": 0.27}, "electron_density_of_states_mass_mₑ": 0.25, "effective_density_of_conduction_states_at_300_K_per_cm3": 3.1e+18, "conduction_bottom_at": "Γ", "distance_to_the_next_conduction_band_eV": 3.64, "hole_mass_mₑ": 3.0, "hole_masses_by_direction_mₑ": {"at 33° from the normal to the ab plane": 1.2, "along b": 5.6, "at 33° from a": "over 50"}, "hole_density_of_states_mass_mₑ": 6.3, "effective_density_of_valence_states_at_300_K_per_cm3": 4e+20, "valence_top_at": "zone-boundary point k = (0, 0, 0.5)", "distance_to_the_next_valence_band_eV": 0.08}, "ground_state": {"method": "r²SCAN", "program": "dft", "energy_above_hull_meV_per_atom": 84, "magnetic_order": "none"}, "notes_on_the_results": {"notes": ["Holes, whose edge lies at the zone-boundary point k = (0, 0, 0.5): 1.23 mₑ at 33° from the normal to the ab plane, 5.63 along b and 73 at 33° from a, with a harmonic mean of 3.00. Their density-of-states mass, with all bands and valleys, is 6.33 mₑ. At the edge's own wavevector, the next band lies 0.19 eV lower. Among the states within 0.1 eV of the edge, that vertical distance falls to about 0.08 eV."]}, "run_times": {"this_property": ["r²SCAN single point with band energies, 5 runs (13 atoms, 60 k-points): from 7 s (bands at 112 k-points) to 11 s (bands at 320 k-points) on 16 vCPUs, summing to 46 s.", "BoltzTraP2, band interpolation and Boltzmann transport (13 atoms, 5 bands, 530 irreducible k-points): 11 s on 4 vCPUs (Intel Xeon).", "Together these used 13 vCPU-minutes."]}}